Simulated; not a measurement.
{"formula": "Mg2RuIrP2", "space_group": "Ibam", "property": "electric field gradients and quadrupole couplings", "method": {"name": "r²SCAN", "program": "dft", "known_error": "These runs use's own PAW data, which differ from the ground state's."}, "notes": ["The gradients are for atoms at rest. Vzz is the tensor's principal value of largest size. A coupling is the size of eQVzz/h, for the isotope's tabulated quadrupole moment Q (Stone, IAEA, INDC(NDS)-0833, 2021).", "Spin–orbit coupling is left out, which can move the gradients at and beside Ir. In our tests it moved some heavy elements' by next to nothing, and Bi's in Bi₂Se₃ by over half."], "caution": "Some of these results are doubtful; see the notes after them.", "structure": {"cell": {"a": 5.654, "b": 11.795, "c": 5.648}, "sites": [["Mg", "8j", 0.2458, 0.3343, 0], ["Ru", "4a", 0, 0, 0.25], ["Ir", "4b", 0.5, 0, 0.25], ["P", "8j", 0.2386, 0.1142, 0]], "relaxed_in": "r²SCAN", "starting_structure": "a calculated one from the Alexandria database"}, "values": {"sites": {"Mg": {"Vzz_1e21_V_per_m2": -1.97, "asymmetry": 0.01, "isotope": "25Mg", "quadrupole_coupling_size_MHz": 9.47, "highest_NQR_line_MHz": 2.84}, "Ru": {"Vzz_1e21_V_per_m2": 2.31, "asymmetry": 0.91, "isotope": "101Ru", "quadrupole_coupling_size_MHz": 25.7, "highest_NQR_line_MHz": 6.9}, "Ir": {"Vzz_1e21_V_per_m2": 5.02, "asymmetry": 0.36, "Vzz_axis": "along c", "isotope": "191Ir", "quadrupole_coupling_size_MHz": 99.1, "highest_NQR_line_MHz": 50.6}, "P": {"Vzz_1e21_V_per_m2": -5.91, "asymmetry": 0.13}}}, "ground_state": {"method": "r²SCAN", "program": "dft", "energy_above_hull_meV_per_atom": 111, "magnetic_order": "none"}, "notes_on_the_results": {"notes": ["By Löwdin's projections in the DFT code, Ir's d orbitals hold 8.25 electrons, and dxy + dx²−y² − (dxz + dyz)/2 − dz² is +0.11, with z along the axis of Vzz. These counts move charge from anions to cations, so they compare only between sites with like neighbours, and to about 0.03 electron. A positive imbalance makes Vzz more positive, but uneven p orbitals, which aren't counted, often outweigh it.", "The gradient at Ir is less sure than the known error says.", "At Mg, Ru and P, a coarser mesh of k-points may change the gradient by up to a quarter, or by 0.04 × 10²¹ V/m² where it is small.", "Where the asymmetry is near 1, Vzz's sign and axis say little."]}, "run_times": {"this_property": ["r²SCAN single point with electric field gradients (12 atoms, 1,024 k-points): 1.8 min on 4 vCPUs (Intel Xeon).", "r²SCAN single point with electric field gradients on a coarser k-mesh as a check (12 atoms, 600 k-points): 53 s on 4 vCPUs (Intel Xeon).", "r²SCAN single point (12 atoms, 600 k-points): 9 s on 16 vCPUs (AMD EPYC).", "Together these used 13 vCPU-minutes."]}}